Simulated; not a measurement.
{"formula": "CrNi", "space_group": "P4/mmm", "property": "electric field gradients and quadrupole couplings", "method": {"name": "r²SCAN", "program": "our DFT code", "known_error": "In our tests on 74 crystals, none a known magnet or with a U, 83 quadrupole couplings lay typically 10% from the measured ones, but small ones can be far off, and in four salts with nearly degenerate d orbitals Fe's Mössbauer splittings were mostly 1.6 to 3 times too large."}, "notes": ["The gradients are for atoms at rest. Vzz is the tensor's principal value of largest size. A coupling is the size of eQVzz/h, for the isotope's tabulated quadrupole moment Q (Stone, IAEA, INDC(NDS)-0833, 2021).", "The gradient at Ni is less sure than the known error says. In our repeats of gradients over 0.3 × 10²¹ V/m² that passed our other checks, our DFT code's and VASP's sizes differed by over a quarter at 17 of 48 sites of Ni and 12 of 44 of Ir, against 4% of all others.", "The remaining notes are on the crystal's structure and ground state.", "r²SCAN puts the magnetic metals Cr, Fe and Co too low in energy beside many of their compounds, so one that has been made can seem unstable, most of all where that element is among its competing phases.", "r²SCAN can give a metal moments that are too large, or that the real one lacks, and can choose the wrong order.", "r²SCAN's large moments on Cr made several metals' volumes over 5% too large in our tests."], "caution": "Some of these results are doubtful; see the notes after them.", "values": {"sites": {"Cr": {"Vzz_1e21_V_per_m2": -1.31, "asymmetry": 0.0, "Vzz_axis": "along c", "isotope": "53Cr", "quadrupole_coupling_size_MHz": 4.74, "highest_NQR_line_MHz": 2.37}, "Ni": {"Vzz_1e21_V_per_m2": -0.79, "asymmetry": 0.09, "isotope": "61Ni", "quadrupole_coupling_size_MHz": 3.09, "highest_NQR_line_MHz": 1.55}}}, "structure": {"cell": {"a": 2.515, "c": 3.683}, "sites": [["Cr", "1a", 0, 0, 0], ["Ni", "1d", 0.5, 0.5, 0.5]], "relaxed_in": "r²SCAN", "starting_structure": "a calculated one from the Open Quantum Materials Database"}, "ground_state": {"method": "r²SCAN", "program": "our DFT code", "energy_above_hull_meV_per_atom": 3, "magnetic_order": "ferrimagnetic"}, "notes_on_the_results": {"notes": ["By Löwdin's projections, Cr's d orbitals hold 5.15 electrons, and dxy + dx²−y² − (dxz + dyz)/2 − dz² is +0.05, with z along the axis of Vzz. These counts move charge from anions to cations, so they compare only between sites with like neighbours, and to about 0.03 electron. A positive imbalance makes Vzz more positive, but uneven p orbitals, which aren't counted, often outweigh it.", "At Ni, a coarser mesh of k-points may change the gradient by up to a quarter, or by 0.04 × 10²¹ V/m² where it is small.", "The gradients are those of the magnetic state, whose order, uneven filling of the orbitals or slight distortion can give a site a gradient or an asymmetry that the structure's symmetry forbids. Where it makes a site's atoms differ, the largest is given. Vzz runs from −1.31 to −0.71 at Cr. An NQR line leaves out the hyperfine field of that order, which would split it."]}, "run_times": {"this_property": ["Our DFT code, r²SCAN single point with electric field gradients, 2 runs (4 atoms, spin-polarised): 44 s (8,192 k-points) and 97 s (20,328 k-points) on 16 vCPUs (AMD EPYC).", "Our DFT code, r²SCAN single point (4 atoms, 4,394 k-points, spin-polarised): 1.8 min on 4 vCPUs (AMD EPYC).", "Together these used 45 vCPU-minutes."]}}